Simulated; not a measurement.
{"formula": "MnNi3Ge2", "space_group": "P6_3/mmc", "property": "relaxed structure and formation energy", "method": {"name": "r²SCAN", "program": "dft", "known_error": "On magnetic metals in our tests, it missed measured formation enthalpies by 0.08 eV per atom and volumes by 2% on average. Its competing phases and elements may have used any of our builds. Put on one zero, their energies agreed within 0.13 meV per atom in nine of ten, but about one magnetic run in fifty ended in another state."}, "notes": ["A learned potential took the relaxation's first steps, and DFT finished it. No distortion of lower symmetry was looked for, except any that an order of spins or orbitals brings, so the crystal may be unstable against one.", "The hull is built from a list of measured and predicted phases of these elements, in the same method. Most of those were relaxed by a learned potential and then loosely by DFT, which in a few left the potential's cell as it was.", "In our tests the cohesive energies of 22 transition metals missed by 0.4 eV per atom on average, and a compound carries its elements' errors in proportion.", "The states at the Fermi level are averaged over about 0.1 eV.", "A label such as Ni1 counts that element's sites, in the structure's order.", "The formation energy is relative to antiferromagnetic δ-Mn (lower in r²SCAN than its usual form), ferromagnetic fcc Ni and diamond Ge.", "Our list of phases has no other structure of this formula, so none was compared.", "r²SCAN can give a metal moments that are too large, or that the real one lacks, and can choose the wrong order."], "values": {"formation_energy_eV_per_atom": -0.272, "energy_above_hull_meV_per_atom": 29, "cohesive_energy_eV_per_atom": 4.43, "band_gap_eV": 0.0, "states_at_fermi_level_per_eV_per_atom": 0.56, "unenhanced_sommerfeld_coefficient_mJ_per_K2_per_mol_of_atoms": 1.33, "density_g_per_cm3": 8.41, "volume_Å3_per_atom": 12.38, "magnetic_order": "antiferromagnetic", "kind_of_order_is_decided_in_this_method": true, "net_moment_μB_per_formula_unit": 0.0, "dimensions_of_bonding": 3, "is_polar": false, "nearest_neighbours_Å": {"Ni–Ge": 2.33, "Mn–Ni": 2.66}, "neighbours": {"Mn": "8 Ni at 2.66 Å and 6 Ge at 2.79 Å", "Ni1": "6 Ge at 2.57 Å, 2 Mn at 2.66 Å and 6 Ni at 2.68 Å", "Ni2": "4 Ge (3 at 2.33 and 1 at 2.47 Å), 4 Ni (1 at 2.63 and 3 at 2.68 Å) and 3 Mn at 2.66 Å", "Ge": "7 Ni (3 at 2.33, 1 at 2.47 and 3 at 2.57 Å) and 3 Mn at 2.79 Å"}, "shortest_distances_of_other_pairs_Å": {"Ge–Ge": 3.09}, "lowest_mixture_of_other_formulas": [{"formula": "Ni3Ge2", "space_group": "Pnma", "share_of_atoms": 0.392, "formation_energy_eV_per_atom": -0.271, "structure_is_by_analogy": true}, {"formula": "MnNiGe", "space_group": "P-62m", "share_of_atoms": 0.324, "formation_energy_eV_per_atom": -0.334, "structure_is_from": "our own calculations"}, {"formula": "Mn6Ni16Ge7", "space_group": "Fm-3m", "share_of_atoms": 0.284, "formation_energy_eV_per_atom": -0.304, "structure_is_from": "the Materials Project"}], "energy_above_that_mixture_meV_per_atom": 29}, "structure": {"cell": {"a": 4.012, "c": 10.658}, "sites": [["Mn", "2b", 0, 0, 0.25], ["Ni", "2a", 0, 0, 0], ["Ni", "4f", "1/3", "2/3", 0.1268], ["Ge", "4f", "1/3", "2/3", 0.6048]], "relaxed_in": "r²SCAN", "before_relaxation": {"source": "a calculated one from the Alexandria database", "space_group": "P6_3/mmc", "cell": {"a": 4.043, "c": 10.669}, "sites": [["Mn", "2b", 0, 0, 0.25], ["Ni", "2a", 0, 0, 0], ["Ni", "4f", "1/3", "2/3", 0.1273], ["Ge", "4f", "1/3", "2/3", 0.6087]]}}, "notes_on_the_results": {"notes": ["The relaxed crystal is itself among the listed phases, one from Alexandria."]}, "run_times": {"relaxation_and_ground_state": ["The learned potential PET-OMat, first guess at the structure, which DFT may not use (12 atoms): 7 s on 4 vCPUs (AMD EPYC).", "r²SCAN single point, 10 runs (spin-polarised): from 10 s (12 atoms, 400 k-points, light settings) to 3.9 min (48 atoms, 144 k-points, light settings) on 4 vCPUs, summing to 10 min.", "r²SCAN single point (24 atoms, 200 k-points, spin-polarised, light settings): 4 s on one H100 GPU.", "r²SCAN relaxation, 4 runs (12 atoms, spin-polarised): from 26 s (324 k-points, 6 steps) to 89 s (720 k-points, 4 steps) on 4 vCPUs, summing to 3.9 min.", "r²SCAN single point with band energies (12 atoms, 720 k-points, bands at 138 k-points, spin-polarised): 98 s on 4 vCPUs (Intel Xeon 6975P-C).", "Together these used 63 vCPU-minutes and 4 s of an H100."]}}